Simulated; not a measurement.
{"formula": "MgRh2Si", "space_group": "P4/mmm", "property": "Bader charges", "method": {"name": "r²SCAN, with Bader's analysis of the density", "program": "our DFT code", "known_error": "In our tests on over 100 crystals, our DFT code's and VASP's mean charges of an element differed by 0.01 e in the median, and by about 0.3 e at most, in perchlorates, where our DFT code's match a calculation with all the electrons."}, "notes": ["A Bader charge is not an oxidation state: in a salt it's usually smaller, and in an alloy it also counts how the atoms share the space.", "Our own script averages the atoms' charges, and gives any maximum of the density on a bond between two like atoms of a non-metal or metalloid to those atoms.", "Electrons between the atoms, as in an electride, count as an atom's unless the density has a maximum there."], "values": {"mean_charges_e": {"Mg": 1.59, "Rh": -1.27, "Si": 0.96}, "mean_basin_volumes_Å3": {"Mg": 5.3, "Rh": 19.9, "Si": 9.5}}, "structure": {"cell": {"a": 2.927, "c": 6.369}, "sites": [["Mg", "1a", 0, 0, 0], ["Rh", "2h", 0.5, 0.5, 0.2825], ["Si", "1b", 0, 0, 0.5]], "relaxed_in": "r²SCAN", "starting_structure": "a calculated one from the Open Quantum Materials Database"}, "ground_state": {"method": "r²SCAN", "program": "our DFT code", "energy_above_hull_meV_per_atom": 9, "magnetic_order": "none"}, "notes_on_the_results": {"notes": ["The remaining notes are on the crystal's structure and ground state.", "The crystal lies 9 meV per atom above another structure of this formula, one from the Materials Project in space group Fm-3m."]}, "run_times": {"this_property": ["Our DFT code, r²SCAN single point with Bader charges (4 atoms, 3,888 k-points): 16 s on 4 vCPUs (AMD EPYC)."]}}